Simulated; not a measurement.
{"formula": "Y6CoNi", "space_group": "Pmc2_1", "property": "relaxed structure and formation energy", "method": {"name": "r²SCAN", "program": "dft", "known_error": "On magnetic metals in our tests, it missed measured formation enthalpies by 0.08 eV per atom and volumes by 2% on average. Its competing phases and elements may have used any of our builds. Put on one zero, their energies agreed within 0.13 meV per atom in nine of ten, but about one magnetic run in fifty ended in another state."}, "notes": ["A learned potential took the relaxation's first steps, and DFT finished it. No distortion of lower symmetry was looked for, except any that an order of spins or orbitals brings, so the crystal may be unstable against one.", "The hull is built from a list of measured and predicted phases of these elements, in the same method. Most of those were relaxed by a learned potential and then loosely by DFT, which in a few left the potential's cell as it was.", "In our tests the cohesive energies of 22 transition metals missed by 0.4 eV per atom on average, and a compound carries its elements' errors in proportion.", "The states at the Fermi level are averaged over about 0.1 eV.", "A label such as Y1 counts that element's sites, in the structure's order.", "The formation energy is relative to hcp Y (ferromagnetic in r²SCAN, unlike the real metal; the moments lower that metal by about 40 meV per Y atom), ferromagnetic fcc Co (lower in r²SCAN than its usual form) and ferromagnetic fcc Ni.", "Our list of phases has no other structure of this formula, so none was compared.", "The relaxed crystal is itself among the listed phases, one from the Materials Project.", "r²SCAN puts the magnetic metals Cr, Fe and Co too low in energy beside many of their compounds, so one that has been made can seem unstable, most of all where that element is among its competing phases. In our tests, the formation energies of CoSb, Co₂P, Zr₂Co, HfCo₂, FeGe, FeSi and Cr₃Si lay about 0.1 to 0.2 eV per atom above measured ones, but those of Pt's alloys with Cr or Fe (CrPt₃, FePt, FePt₃ and Fe₃Pt) lay about as far below.", "r²SCAN can give a metal moments that are too large, or that the real one lacks, and can choose the wrong order."], "values": {"formation_energy_eV_per_atom": -0.115, "energy_above_hull_meV_per_atom": 17, "cohesive_energy_eV_per_atom": 4.38, "band_gap_eV": 0.0, "states_at_fermi_level_per_eV_per_atom": 0.85, "unenhanced_sommerfeld_coefficient_mJ_per_K2_per_mol_of_atoms": 2.01, "density_g_per_cm3": 5.13, "volume_Å3_per_atom": 26.35, "magnetic_order": "ferromagnetic", "kind_of_order_is_decided_in_this_method": true, "net_moment_μB_per_formula_unit": 1.08, "dimensions_of_bonding": 3, "is_polar": true, "nearest_neighbours_Å": {"Y–Co": 2.63, "Y–Ni": 2.71}, "neighbours": {"Y1": "2 Co at 2.63 and 2.76 Å (140° apart) and 10 Y at 3.50 to 3.71 Å", "Y2": "2 Ni at 2.71 and 2.83 Å (140° apart) and 10 Y at 3.57 to 3.71 Å", "Y3": "2 Co at 2.75 and 2.87 Å (100° apart), 10 Y at 3.46 to 3.71 Å and 1 Ni at 3.49 Å", "Y4": "2 Ni at 2.76 and 2.85 Å (97° apart), 1 Co at 3.39 Å and 10 Y at 3.53 to 3.70 Å", "Co": "8 Y (6 at 2.63 to 2.87 and 2 at 3.39 Å)", "Ni": "8 Y (6 at 2.71 to 2.85 and 2 at 3.49 Å)"}, "lowest_mixture_of_other_formulas": [{"formula": "Y3Ni", "space_group": "Pnma", "share_of_atoms": 0.5, "formation_energy_eV_per_atom": -0.206, "structure_is_from": "the Materials Project"}, {"formula": "YCo", "space_group": "R-3m", "share_of_atoms": 0.25, "formation_energy_eV_per_atom": -0.116, "structure_is_from": "the Materials Project"}, {"formula": "Y", "share_of_atoms": 0.25}], "energy_above_that_mixture_meV_per_atom": 17}, "structure": {"cell": {"a": 9.695, "b": 6.326, "c": 6.875}, "sites": [["Y", "2a", 0, 0.1078, 0], ["Y", "2b", 0.5, 0.3934, 0.0826], ["Y", "4c", 0.1785, 0.4314, 0.3735], ["Y", "4c", 0.3154, 0.0721, 0.716], ["Co", "2a", 0, 0.2935, 0.6583], ["Ni", "2b", 0.5, 0.191, 0.4308]], "relaxed_in": "r²SCAN", "before_relaxation": {"source": "a calculated one from the Materials Project", "space_group": "Pmc2_1", "cell": {"a": 9.412, "b": 6.253, "c": 6.817}, "sites": [["Y", "2a", 0, 0.1124, 0], ["Y", "2b", 0.5, 0.3903, 0.0827], ["Y", "4c", 0.1802, 0.4283, 0.3675], ["Y", "4c", 0.3151, 0.0765, 0.7226], ["Co", "2a", 0, 0.2955, 0.6554], ["Ni", "2b", 0.5, 0.1975, 0.4355]]}}, "run_times": {"relaxation_and_ground_state": ["r²SCAN single point, 9 runs (spin-polarised): from 37 s (16 atoms, 24 k-points) to 4.1 min (32 atoms, 120 k-points) on 16 vCPUs, summing to 17 min.", "r²SCAN single point, 9 runs: from 31 s (16 atoms, 90 k-points, light settings) to 11 min (16 atoms, 240 k-points, spin-polarised) on 4 vCPUs, summing to 44 min.", "r²SCAN single point, 2 runs (32 atoms, spin-polarised, light settings): 7 s (45 k-points) and 9 s (48 k-points) on one H100 GPU.", "r²SCAN relaxation, 2 runs (16 atoms, spin-polarised): 2.0 min (96 k-points, 6 steps) and 4.8 min (240 k-points, 2 steps) on 16 vCPUs (Intel Xeon).", "r²SCAN relaxation (32 atoms, 54 k-points, spin-polarised, 5 steps): 17 s on one H100 GPU.", "r²SCAN relaxation, 2 runs (32 atoms, spin-polarised, 7 steps): 1.7 h (120 k-points) and 2.0 h (54 k-points) on 32 vCPUs.", "r²SCAN single point, 2 runs (32 atoms, 120 k-points, spin-polarised): 31 to 56 min each on 32 vCPUs (Intel Xeon).", "r²SCAN single point with band energies (16 atoms, 240 k-points, bands at 126 k-points, spin-polarised): 2.2 min on 16 vCPUs (AMD EPYC).", "Together these used 173 vCPU-hours and 32 s of an H100."]}}